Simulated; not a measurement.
{"formula": "Ba2CrN3", "space_group": "Cmcm", "property": "relaxed structure and formation energy", "method": {"name": "r²SCAN", "program": "dft", "known_error": "On magnetic metals in our tests, it missed measured formation enthalpies by 0.08 eV per atom and volumes by 2% on average. Its competing phases and elements may have used any of our builds. Put on one zero, their energies agreed within 0.13 meV per atom in nine of ten, but about one magnetic run in fifty ended in another state."}, "notes": ["A learned potential took the relaxation's first steps, and DFT finished it. No distortion of lower symmetry was looked for, except any that an order of spins or orbitals brings, so the crystal may be unstable against one.", "The hull is built from a list of measured and predicted phases of these elements, in the same method. Most of those were relaxed by a learned potential and then loosely by DFT, which in a few left the potential's cell as it was.", "In our tests the cohesive energies of 22 transition metals missed by 0.4 eV per atom on average, and a compound carries its elements' errors in proportion.", "The states at the Fermi level are averaged over about 0.1 eV.", "A label such as N1 counts that element's sites, in the structure's order.", "The formation energy is relative to bcc Ba, antiferromagnetic bcc Cr and N₂ molecules."], "caution": "Some of these results are doubtful; see the notes after them.", "structure": {"cell": {"a": 12.16, "b": 6.368, "c": 5.757}, "sites": [["Ba", "8g", 0.1463, 0.261, 0.25], ["Cr", "4c", 0, 0.822, 0.25], ["N", "4a", 0, 0, 0], ["N", "8g", 0.1237, 0.6878, 0.25]], "relaxed_in": "r²SCAN", "before_relaxation": {"source": "a guess, made by putting other elements into another crystal's structure, and relaxing or resizing it with learned potentials", "space_group": "Cmcm", "cell": {"a": 12.051, "b": 6.388, "c": 5.745}, "sites": [["Ba", "8g", 0.1473, 0.2661, 0.25], ["Cr", "4c", 0, 0.8243, 0.25], ["N", "4a", 0, 0, 0], ["N", "8g", 0.1248, 0.6881, 0.25]]}}, "values": {"formation_energy_eV_per_atom": -0.949, "energy_above_hull_meV_per_atom": 97, "cohesive_energy_eV_per_atom": 4.6, "band_gap_eV": 0.0, "states_at_fermi_level_per_eV_per_atom": 0.31, "unenhanced_sommerfeld_coefficient_mJ_per_K2_per_mol_of_atoms": 0.74, "density_g_per_cm3": 5.49, "volume_Å3_per_atom": 18.57, "magnetic_order": "antiferromagnetic", "kind_of_order_is_decided_in_this_method": true, "net_moment_μB_per_formula_unit": 0.0, "dimensions_of_bonding": 3, "is_polar": false, "nearest_neighbours_Å": {"Cr–N": 1.73, "Ba–N": 2.73}, "neighbours": {"Ba": "6 N at 2.73 to 2.91 Å [1 more N at 3.66 Å]", "Cr": "4 N (2 at 1.73 and 2 at 1.83 Å) [CrN₄ tetrahedron, angles 104 to 121°]", "N1": "2 Cr at 1.83 Å (180° apart) and 4 Ba at 2.83 Å", "N2": "1 Cr at 1.73 Å and 4 Ba (1 at 2.73, 1 at 2.84 and 2 at 2.91 Å)"}, "shortest_distances_of_other_pairs_Å": {"Ba–Cr": 3.31, "Ba–Ba": 3.56, "Cr–Cr": 3.66}, "lowest_mixture_of_other_formulas": [{"formula": "Ba3CrN4", "space_group": "Pbca", "share_of_atoms": 0.889, "formation_energy_eV_per_atom": -1.035, "structure_is_by_analogy": true}, {"formula": "CrN", "space_group": "Fm-3m", "share_of_atoms": 0.111, "formation_energy_eV_per_atom": -0.862, "structure_is_from": "the Materials Project"}], "energy_above_that_mixture_meV_per_atom": 67}, "notes_on_the_results": {"notes": ["Through its 6 N, Ba shares edges with 5 Ba and 3 Cr, and corners with 8 Ba (Ba–N–Ba 94 to 180°) and 2 Cr. Through its 4 N, Cr shares edges with 6 Ba, and corners with 4 Ba and 2 Cr (Cr–N–Cr 180°).", "The crystal lies 97 meV per atom above another structure of this formula, one built by analogy with a form of Sr₂CrN₃, in space group P-1. That structure has a formation energy of −1.045 eV per atom and 18.0 Å³ per atom, and is listed with 12 atoms in its primitive cell. On its own mesh of k-points, that structure's gap is 0.8 eV in r²SCAN (a full calculation, which looks between those k-points, may find it up to 1 eV narrower, or closed).", "The relaxed crystal is itself among the listed phases, one built by analogy with a form of Mg₂CrN₃.", "DFT often gives a metal weak moments that the real one lacks, so this one's may not be real.", "Without a U, r²SCAN may turn an insulating nitride with moments into a metal: in our tests HSE06 opened a gap of over 0.3 eV in 12 of 40 such metals."]}, "run_times": {"relaxation_and_ground_state": ["The learned potential PET-OMat, first guess at the structure, which DFT may not use (12 atoms): 9 s on 4 vCPUs (AMD EPYC).", "r²SCAN single point, 2 runs (12 atoms): 18 s (192 k-points, light settings) and 33 s (48 k-points, spin-polarised) on 4 vCPUs (Intel Xeon).", "r²SCAN single point, 21 runs (spin-polarised): from 10 s (12 atoms, 192 k-points, light settings) to 44 s (24 atoms, 126 k-points, light settings) on 16 vCPUs, summing to 7.8 min.", "r²SCAN relaxation, 6 runs (spin-polarised): from 19 s (12 atoms, 200 k-points, 6 steps) to 56 s (24 atoms, 72 k-points, 7 steps) on 16 vCPUs (Intel Xeon), summing to 3.8 min.", "r²SCAN single point with band energies (12 atoms, 420 k-points, bands at 179 k-points, spin-polarised): 48 s on 16 vCPUs (Intel Xeon).", "Together these used 3.4 vCPU-hours."]}}